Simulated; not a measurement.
{"formula": "SrYAlS4", "space_group": "P2_1/m", "property": "band gap", "method": {"name": "HSE06, without phonons or spin–orbit coupling, but for the values that name the coupling", "program": "dft", "known_error": "In our tests on 150 semiconductors to which it gave 1 to 4 eV, HSE06 missed the measured gap by 0.3 eV on average, and was up to about 1 eV too narrow in ionic ones."}, "notes": ["Coordinates of k are in the reciprocal axes of the conventional cell."], "values": {"band_gap_eV": 2.66, "gap_type": "indirect", "valence_top_at": "Γ", "conduction_bottom_at": "zone-boundary point k = (0.5, 0, 0)", "least_direct_gap_eV": 2.86, "least_direct_gap_at": "zone-boundary point k = (0.5, 0, 0)", "band_gap_with_spin_orbit_eV": 2.66}, "structure": {"cell": {"a": 6.511, "b": 6.645, "c": 8.015, "beta": 107.18}, "sites": [["Sr", "2e", 0.2481, 0.25, 0.4388], ["Y", "2e", 0.28, 0.25, 0.947], ["Al", "2e", 0.7407, 0.25, 0.8196], ["S", "2e", 0.9403, 0.25, 0.6399], ["S", "2e", 0.9482, 0.25, 0.0919], ["S", "4f", 0.4983, 0.0024, 0.2292]], "relaxed_in": "r²SCAN", "starting_structure": "a calculated one from the Alexandria database"}, "ground_state": {"method": "r²SCAN", "program": "dft", "energy_above_hull_meV_per_atom": 67, "band_gap_eV": 2.14, "magnetic_order": "none"}, "notes_on_the_results": {"notes": ["Spin–orbit coupling doesn't change the gap in r²SCAN on this structure, and so is taken not to change HSE06's."]}, "run_times": {"this_property": ["HSE06 single point with band energies (14 atoms, 30 k-points, bands at 3 k-points): 21 s on 16 vCPUs (AMD EPYC).", "r²SCAN+SOC single point with band energies (14 atoms, 30 k-points, with a search for the band edges over many further k-points): 19 s on 16 vCPUs (AMD EPYC).", "Together these used 11 vCPU-minutes.", "Of these, the runs added for a study of the band edges with spin–orbit coupling (methods run: r²SCAN+SOC) used 5.1 vCPU-minutes.", "A calculation may also rest on runs that weren't added for it."]}}